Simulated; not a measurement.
{"formula": "Pd13In2", "space_group": "P-1", "property": "orbital make-up of the electronic states", "method": {"name": "r²SCAN, with Löwdin's projections of the states", "program": "our DFT code", "known_error": "In our tests on 61 crystals, our DFT code and VASP agreed within 0.05 eV on a centre and 1 point on a share nine times in ten, but another choice of orbitals often changes a share by 10 to 60% of itself, and typically moves a centre by 0.1 eV, or by 0.3 for an early metal's d and 0.7 for a metal's p."}, "notes": ["Our DFT code projects the states on free atoms' orbitals, made orthogonal by Löwdin's method, and our own script averages over energy, so counts and shares are approximate.", "A shell's centre is the mean energy of the middle 80% of its filled states, over all its element's atoms, and its marks are the means around their 10% and 90% points. Its count includes its share of the bonds, so a formally empty shell has one too.", "Energies are from the Fermi level, and states are counted down to −12 eV, or −17 for In 5s and In 5p. A shell may have gaps between its marks, so its centre is a mean and needn't be a level. Weight in a distant band can pull a mark far out, and the centre too.", "Densities of states are of both spins, and are converged to about 5%, except beside narrow peaks and in dips. Those at the Fermi level are averaged over about 0.1 eV, so beside a steep edge they take in its tail.", "The rest of the states lies in shells that aren't named, such as most elements' outer s, or in no orbital, as between the atoms. Most metals' empty p shells aren't projected on, so their neighbours' counts and shares take in part of that weight.", "These states are calculated without spin–orbit coupling, which would split In 5p."], "values": {"filled_shells": {"Pd 4d": {"electrons_per_atom": 9.3, "centre_eV": -2.41, "lower_mark_eV": -4.4, "upper_mark_eV": -0.5}, "In 5s": {"electrons_per_atom": 1.0, "centre_eV": -6.46, "lower_mark_eV": -7.9, "upper_mark_eV": -2.0}, "In 5p": {"electrons_per_atom": 1.9, "centre_eV": -3.67, "lower_mark_eV": -5.7, "upper_mark_eV": -1.1}}, "states_at_the_fermi_level_per_eV_per_atom": 1.14, "mean_states_per_eV_per_atom_in_ranges_from_the_fermi_level": {"−1.5 to 0 eV": 1.72, "−0.3 to 0 eV": 1.66, "0 to 0.3 eV": 0.58, "0 to 1.5 eV": 0.36}, "shares_at_the_fermi_level_percent": {"Pd 4d": 93, "In 5p": 2, "In 5s": 1, "the rest": 4}, "states_at_the_fermi_level_per_eV_per_atom_of_its_element": {"Pd 4d": 1.22, "In 5s": 0.075, "In 5p": 0.15}}, "structure": {"cell": {"a": 6.194, "b": 6.275, "c": 6.89, "alpha": 68.06, "beta": 69.35, "gamma": 84.15}, "sites": [["Pd", "1a", 0, 0, 0], ["Pd", "2i", 0.0691, 0.7405, 0.398], ["Pd", "2i", 0.196, 0.2058, 0.1943], ["Pd", "2i", 0.2683, 0.9367, 0.5987], ["Pd", "2i", 0.3301, 0.6675, 0.9998], ["Pd", "2i", 0.398, 0.3993, 0.3932], ["Pd", "2i", 0.4687, 0.13, 0.7993], ["In", "2i", 0.1451, 0.4656, 0.7817]], "relaxed_in": "r²SCAN", "starting_structure": "a calculated one from the Alexandria database"}, "ground_state": {"method": "r²SCAN", "program": "our DFT code", "energy_above_hull_meV_per_atom": 19, "magnetic_order": "none"}, "notes_on_the_results": {"notes": ["Within 1.5 eV of the Fermi level the density of states, per eV and atom and averaged over about 0.1 eV, is highest (1.88) at the lower end of that range. Within 1.5 eV of the Fermi level it is lowest (0.29) at +1.00 eV."]}, "run_times": {"this_property": ["Our DFT code, r²SCAN single point with density of states (15 atoms, 6×6×6 k-mesh, 1,584-point k-mesh for the density of states): 3.3 min on 16 vCPUs (Intel Xeon)."]}}